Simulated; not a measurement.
{"material": "amorphous Zr₇₇Al₁₂Ti₁₁ oxide", "nominal_atomic_percent": {"Al": 4.08, "O": 65.99, "Ti": 3.74, "Zr": 26.19}, "how_its_cells_were_made": "The learned potential PET-MAD-S 1.6 cooled 6 melts of about 100 atoms (starting temperature 3700 to 4200 K) at 81 to 240 K/ps, with its pressure corrected to DFT's, to 45% of their starting temperature, and then to 300 K in a few ps. VASP, in r²SCAN+rVV10 without spin, then relaxed each glass's atoms and volume at 0 K. Springs kept the hot anions from pairing. So fast a quench leaves more disorder than a real glass has, and the composition may really crystallise or unmix.", "cell": "Number 6 of 6. One cell's values scatter about the glass's.", "atoms_in_the_cell": {"Al": 4, "O": 66, "Ti": 4, "Zr": 26}, "structure": {"method": "A learned potential's quench, last relaxed in r²SCAN+rVV10 by our DFT code.", "cubic_cell_side_angstrom": 10.674, "positions_angstrom": {"Al": [[4.91, 0.06, 0.59], [6.86, 8.18, 4.24], [7.32, 1.64, 10.11], [5.78, 6.81, 2.25]], "O": [[7.41, 8.55, 0.04], [8.56, 8.31, 4.7], [10.6, 1.88, 7.51], [1.61, 2.97, 5.83], [3.34, 8.9, 4.32], [3.98, 2.26, 6.98], [7.26, 3.24, 0.2], [6.64, 1.85, 8.46], [5.1, 2.12, 4.05], [10.02, 7.68, 9.95], [10.22, 7.49, 6.58], [7.94, 8.19, 7.62], [9.19, 8.03, 1.76], [4.9, 7.39, 7.47], [8.53, 0.56, 6.09], [7.26, 3.34, 3.31], [9.82, 10.35, 0.35], [6.71, 5.59, 1.35], [0.74, 10.43, 5.58], [10.26, 3.39, 1.87], [1.49, 1.58, 3.03], [5.07, 4.46, 5.62], [0.05, 4.88, 5.56], [2.1, 1.2, 8.53], [8.69, 5.43, 3.44], [7.28, 2.96, 5.84], [2.56, 6.8, 9.22], [1.46, 6.68, 1.04], [10.64, 10.1, 2.67], [6.49, 8.42, 2.47], [3.08, 0.76, 4.69], [10.52, 9.68, 8.04], [6.16, 6.5, 3.97], [9.81, 2.24, 4.22], [2.14, 3.49, 1.32], [2.57, 4.85, 7.18], [4.97, 6.6, 10.1], [4.25, 0.34, 2.22], [5.64, 8.85, 5.27], [0.77, 5.49, 3.18], [7.0, 10.51, 3.57], [8.52, 1.21, 2.14], [1.58, 9.04, 10.02], [8.95, 1.48, 9.42], [4.63, 9.14, 10.59], [9.45, 5.39, 0.6], [4.58, 2.97, 1.11], [8.18, 5.89, 5.93], [7.65, 6.35, 9.38], [3.23, 6.34, 4.9], [1.19, 1.25, 0.26], [5.74, 4.58, 8.59], [3.59, 4.32, 9.83], [2.83, 3.87, 3.83], [4.06, 6.79, 1.96], [0.77, 7.96, 4.05], [3.61, 10.09, 6.9], [2.23, 7.88, 6.81], [0.16, 5.86, 8.34], [4.28, 1.11, 9.97], [9.13, 4.06, 7.72], [1.0, 3.68, 9.59], [6.66, 0.39, 0.49], [5.8, 0.71, 6.0], [6.14, 9.89, 8.45], [2.2, 8.82, 1.98]], "Ti": [[3.24, 4.65, 5.45], [8.63, 7.07, 0.19], [3.81, 8.36, 6.19], [5.37, 2.48, 5.83]], "Zr": [[0.34, 8.74, 1.01], [0.16, 0.57, 9.27], [4.88, 0.58, 8.05], [0.96, 7.8, 8.35], [3.25, 7.75, 0.2], [4.92, 10.5, 4.27], [7.08, 4.86, 4.71], [10.53, 1.27, 1.81], [8.47, 2.16, 7.46], [8.3, 4.12, 1.77], [1.98, 1.08, 6.49], [0.64, 3.57, 4.02], [9.15, 9.29, 6.48], [0.57, 3.99, 7.51], [8.88, 6.2, 7.77], [7.96, 1.55, 4.19], [2.3, 6.97, 3.15], [6.29, 8.06, 9.07], [9.99, 6.59, 4.58], [0.76, 4.78, 0.67], [2.74, 2.54, 10.2], [5.57, 4.47, 10.56], [7.92, 9.83, 1.66], [3.51, 2.32, 2.67], [4.08, 5.68, 8.3], [1.64, 10.07, 3.85]]}}, "density": {"method": "The volume that VASP's r²SCAN+rVV10 gave after the learned potential's quench.", "known_error": "It was 4% from the measured density (root mean square) in 45 oxide glasses and dense films.", "g_per_cm3": 5.09}, "thermal_conductivity": {"method": "Calculated by the harmonic theory of Allen and Feldman, in r²SCAN+rVV10 without spin, by our plane-wave PAW DFT code. That relaxed the cell's atoms again at its volume, to 0.003 eV/Å, and found its force constants by perturbation theory, at 500 eV and Γ. They were interpolated to 4×4×4 wavevectors, with the long-ranged forces of the Born charges. A mode's diffusivity sums its couplings to the others by the heat flux, and we gave that sum's delta function a Gaussian's standard deviation of 1.2 meV, which is four spacings of the lower half of the modes. The modes have Bose–Einstein statistics, and the structure is frozen at every temperature. Anharmonicity, the long free paths of sound waves, any electrons' heat and a film's interfaces are left out.", "known_error": "It usually reads low, and it failed its check on films. For about 55 bulk oxide glasses at room temperature, it gave a median 0.8 of the measured value, and 0.65 to 1.1 for eight in ten. About a quarter of those were measured as diffusivities, which we multiplied by our own heat capacities. For 19 oxide and nitride films the median was 0.8 too, but that range was 0.5 to 1.6, and it predicted the changes between one laboratory's films no better than assuming none. In–Zn and In–Ga–Zn oxides read 0.45 to 0.75, and no oxide of Hf or Zr could be checked. Other temperatures are nearly unchecked, and the cold values can be much lower still, as Si₃N₄'s was at 100 K.", "at_300_k_w_per_m_k": 1.02, "along_x_y_and_z_at_300_k_w_per_m_k": [1.0, 1.05, 1.01], "by_temperature_w_per_m_k": {"100 K": 0.461, "150 K": 0.672, "200 K": 0.827, "250 K": 0.938, "300 K": 1.02, "400 K": 1.12, "500 K": 1.17, "600 K": 1.21}}, "dielectric_response": {"method": "Perturbation theory in r²SCAN+rVV10 by our DFT code, on a shifted 2×2×2 mesh, with the ions' part from the harmonic modes at Γ. One soft mode can dominate that part in a cell.", "known_error": "These weren't themselves checked against measurements. In 356 oxide cells both constants were a median 2% above those of a method in VASP, whose static constant erred by about 25% against measured oxides. That one was 1.6 to 1.8 times too high for five of nine films with much La or Zr, and only 0.4 to 0.6 of the four highest measured constants, those of Nb₂O₅, SrTa₂O₆, LaLuO₃ and a bismuth borate.", "electronic_dielectric_constant": 4.58, "static_dielectric_constant": 21.0, "mean_born_charges_e": {"Al": 3.12, "O": -2.49, "Ti": 4.64, "Zr": 5.12}}, "notes_on_the_results": {"remarks": ["1 of the 6 melts showed Bragg peaks at first, and ended amorphous only when cooled again, faster."]}, "run_times": ["r²SCAN+rVV10 relaxation, perturbation theory with a field and Allen–Feldman sums in our DFT code (100 atoms): 558 s on 16 vCPUs (AMD EPYC)."]}